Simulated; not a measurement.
{"material": "amorphous Al₇₇Y₂₃ oxide", "family": "silicate glasses and oxynitrides", "design": {"base": "Al", "second": "Y", "second_percent": 23, "third": null, "third_percent": 0, "fourth": null, "fourth_percent": 0, "nitrogen": 0}, "nominal_atomic_percent": {"Al": 30.8, "O": 60.0, "Y": 9.2}, "method": "One cell of this glass, which learned potentials quenched from the melt and DFT then relaxed. One cell's values scatter about the glass's. Springs kept the hot anions from pairing. So fast a quench leaves more disorder than a real glass has, and the composition may really crystallise or unmix. VASP then calculated the cells in r²SCAN+rVV10 at one k-point, without spin. A cell counts as relaxed if no force is over 0.15 eV/Å. A learned potential proposes how the ions follow a strain or a field, and directions in which it slides are pinned. That can leave one cell's modulus a fifth too high. The moduli are Voigt's averages, an upper bound. Neighbours are counted within 1.32 times the cation's usual distance to its three nearest anions, and their means are over the cations. The mean bond length averages each kind of bond's median. The formation energy is from the elements' crystals and molecules, whose runs had their own cutoff and k-meshes, with no correction. The electrons' responses are plain r²SCAN's. The spectrum is of independent electrons on a finer mesh, with the empty bands raised by HSE06's shift. Tauc's line is fitted where α is 30,000 to 200,000 per cm, and no gap is given where it ends well below the cells' lowest transitions. The index is at 633 nm, from ε∞ in a finite field, with that spectrum's dispersion.", "check_against_measurements": {"summary": "Against measurements on dense films and bulk glasses of oxides and oxynitrides, this method's mean error, and its root-mean-square error in a change, were: density 1% low and 5% (45 cases); Young's modulus 18% low and 21% (29 cases); index 1% high and 3% (34 cases); dielectric constant κ 3% low and 37% (76 cases); Tauc gap 13% low and 23% (31 cases, and 1 with no value). Over amorphous materials of all sorts, they were 1% high and 2% for 50 bond lengths, and 1% high and 13% for 53 coordination numbers. No formation energy or thermal conductivity was compared.", "properties": {"density": {"bar": "met", "least_change_taken_as_resolved": "12%"}, "Young's modulus": {"bar": "missed, with an error in a change of 21% (23% among films), against a bar of 11% and 64% for predicting no change", "least_change_taken_as_resolved": "26%"}, "refractive index": {"bar": "missed, with an error in a change of 4.1% among films, against a bar of 3.5% and 19% for predicting no change", "least_change_taken_as_resolved": "7%"}, "dielectric constant κ": {"bar": "missed, with an error in a change of 37% (45% among films), against a bar of 15% and 90% for predicting no change", "least_change_taken_as_resolved": "45%"}, "Tauc gap": {"bar": "missed, with an error in a change of 23%, against a bar of 9% and 39% for predicting no change", "least_change_taken_as_resolved": "26%"}, "mean bond length": {"bar": "missed, with an error in a change of 2.7% among films, against a bar of 2% and 22% for predicting no change", "least_change_taken_as_resolved": "4%"}, "mean coordination number": {"bar": "missed, with an error in a change of 13% (15% among films), against a bar of 10% and 69% for predicting no change", "least_change_taken_as_resolved": "17%"}}}, "atoms_in_the_cell": {"Al": 31, "O": 60, "Y": 9}, "density_g_per_cm3": 3.69, "youngs_modulus_gpa": 130.573, "mean_coordination": 4.875, "mean_bond_length_angstrom": 1.941, "formation_energy_ev_per_atom": -3.385, "bulk_modulus_gpa": 82.985, "shear_modulus_gpa": 52.746, "failures": [], "structure_from_the_learned_potential": {"cubic_cell_side_angstrom": 10.556, "positions_angstrom": {"Al": [[8.159, 4.506, 2.276], [0.221, 3.721, 6.864], [3.406, 4.077, 0.35], [0.362, 7.687, 2.843], [8.755, 8.812, 8.437], [2.08, 6.232, 9.24], [2.489, 9.416, 4.859], [6.584, 3.029, 7.543], [7.198, 0.881, 3.469], [3.915, 6.473, 4.472], [4.015, 10.551, 0.105], [1.835, 10.516, 2.398], [9.121, 6.17, 6.88], [9.358, 1.435, 8.424], [10.434, 7.391, 10.415], [0.856, 4.603, 1.909], [7.728, 7.28, 1.196], [8.218, 3.94, 5.142], [6.085, 10.005, 1.52], [1.587, 1.15, 6.454], [4.597, 5.438, 7.096], [3.873, 3.098, 8.13], [1.508, 6.669, 6.228], [2.315, 3.916, 4.633], [5.504, 5.384, 1.997], [6.541, 10.063, 8.519], [5.505, 8.286, 6.15], [5.486, 3.7, 4.483], [8.092, 7.07, 4.267], [4.614, 1.027, 3.259], [4.077, 0.44, 7.523]], "O": [[4.73, 1.052, 1.464], [7.503, 8.981, 1.308], [3.107, 4.617, 7.619], [2.643, 1.843, 7.769], [3.366, 10.27, 9.011], [8.142, 6.361, 2.636], [2.347, 5.735, 4.972], [3.372, 5.743, 10.33], [9.916, 1.241, 10.103], [0.02, 3.058, 8.465], [4.776, 3.949, 1.352], [6.947, 8.024, 5.172], [1.804, 8.789, 3.058], [1.241, 8.363, 5.77], [1.138, 3.715, 3.375], [1.743, 3.65, 0.681], [6.704, 3.471, 5.859], [10.119, 8.926, 9.469], [8.217, 5.364, 8.102], [5.152, 1.917, 7.548], [5.877, 10.218, 3.3], [2.294, 7.09, 7.73], [7.836, 2.514, 8.659], [5.841, 0.283, 9.924], [5.451, 9.829, 7.131], [8.449, 5.684, 5.319], [9.31, 7.901, 7.065], [6.116, 6.555, 0.82], [8.588, 3.346, 3.546], [3.97, 8.143, 5.103], [0.293, 0.491, 7.587], [0.243, 0.658, 2.348], [0.843, 0.338, 5.01], [10.16, 8.265, 1.397], [6.449, 4.66, 3.28], [5.282, 7.007, 7.433], [8.67, 6.711, 10.379], [9.401, 3.045, 6.043], [2.866, 10.363, 6.387], [7.42, 4.117, 0.668], [5.553, 4.352, 8.219], [1.764, 7.829, 10.153], [3.804, 2.737, 9.847], [4.906, 5.325, 5.37], [4.598, 9.094, 0.949], [0.221, 5.501, 6.678], [1.262, 6.302, 2.186], [0.415, 5.817, 9.62], [7.447, 0.97, 1.666], [7.124, 8.444, 8.909], [5.947, 2.055, 3.845], [3.09, 0.251, 3.653], [8.257, 10.505, 7.983], [4.216, 6.319, 2.787], [3.809, 3.151, 4.304], [2.307, 0.226, 0.725], [9.677, 7.919, 4.098], [8.62, 0.512, 4.363], [9.769, 4.452, 1.457], [1.396, 2.892, 5.81]], "Y": [[9.714, 9.584, 5.53], [10.323, 2.041, 3.996], [1.505, 1.843, 9.857], [9.322, 10.33, 1.014], [1.607, 9.128, 8.29], [9.245, 4.366, 9.863], [3.154, 7.531, 1.296], [6.563, 6.333, 9.195], [6.156, 2.383, 0.356]]}}, "structure_relaxed_by_dft": {"cubic_cell_side_angstrom": 10.533, "positions_angstrom": {"Al": [[8.154, 4.502, 2.257], [0.233, 3.72, 6.846], [3.429, 4.05, 0.374], [0.355, 7.674, 2.832], [8.736, 8.766, 8.435], [2.132, 6.111, 9.141], [2.469, 9.427, 4.835], [6.557, 3.044, 7.52], [7.187, 0.903, 3.492], [3.875, 6.462, 4.466], [4.041, 0.005, 0.086], [1.844, 10.488, 2.374], [9.072, 6.146, 6.856], [9.335, 1.427, 8.392], [10.461, 7.354, 10.366], [0.857, 4.595, 1.887], [7.739, 7.271, 1.181], [8.199, 3.929, 5.106], [6.047, 9.968, 1.616], [1.59, 1.156, 6.452], [4.491, 5.461, 7.135], [3.863, 3.086, 8.163], [1.468, 6.668, 6.186], [2.316, 3.887, 4.591], [5.498, 5.388, 2.009], [6.533, 10.046, 8.494], [5.48, 8.275, 6.127], [5.47, 3.715, 4.485], [8.077, 7.051, 4.238], [4.578, 1.124, 3.294], [4.082, 0.441, 7.501]], "O": [[4.733, 1.038, 1.489], [7.475, 8.96, 1.363], [3.02, 4.635, 7.782], [2.628, 1.836, 7.793], [3.396, 10.205, 8.975], [8.171, 6.343, 2.607], [2.307, 5.705, 4.949], [3.418, 5.712, 10.312], [9.876, 1.233, 10.078], [0.007, 3.037, 8.435], [4.776, 3.929, 1.406], [6.901, 7.961, 5.144], [1.794, 8.776, 3.057], [1.227, 8.368, 5.762], [1.138, 3.694, 3.345], [1.756, 3.645, 0.672], [6.689, 3.497, 5.848], [10.134, 8.887, 9.418], [8.153, 5.333, 8.064], [5.12, 1.934, 7.487], [5.839, 10.241, 3.376], [2.323, 7.055, 7.659], [7.811, 2.504, 8.621], [5.812, 0.322, 9.863], [5.462, 9.817, 7.092], [8.453, 5.666, 5.279], [9.259, 7.872, 7.041], [6.117, 6.553, 0.834], [8.565, 3.324, 3.513], [3.94, 8.125, 5.098], [0.276, 0.492, 7.547], [0.255, 0.665, 2.316], [0.858, 0.346, 4.995], [10.158, 8.244, 1.369], [6.442, 4.712, 3.318], [5.243, 7.008, 7.427], [8.673, 6.706, 10.327], [9.4, 3.051, 6.003], [2.878, 10.369, 6.354], [7.389, 4.126, 0.66], [5.479, 4.336, 8.197], [1.794, 7.766, 10.083], [3.838, 2.689, 9.871], [4.788, 5.267, 5.407], [4.601, 9.077, 0.954], [0.204, 5.496, 6.67], [1.255, 6.29, 2.17], [0.444, 5.77, 9.573], [7.431, 0.957, 1.689], [7.098, 8.43, 8.919], [5.971, 2.109, 3.826], [3.078, 0.268, 3.63], [8.248, 10.463, 7.968], [4.191, 6.305, 2.787], [3.805, 3.083, 4.244], [2.324, 0.216, 0.702], [9.653, 7.917, 4.086], [8.612, 0.518, 4.373], [9.753, 4.428, 1.43], [1.432, 2.901, 5.812]], "Y": [[9.7, 9.581, 5.548], [10.307, 2.026, 3.971], [1.48, 1.832, 9.866], [9.291, 10.302, 1.017], [1.632, 9.083, 8.257], [9.22, 4.352, 9.823], [3.15, 7.509, 1.259], [6.522, 6.317, 9.187], [6.145, 2.367, 0.377]]}}, "run_times": ["melt and quench on the learned potential PET-MAD-S 1.6, 6 runs (100 atoms): 2,880 to 4,367 s each on 4 vCPUs (AMD EPYC, Intel Xeon).", "r²SCAN+rVV10 relaxation in VASP, 6 runs (100 atoms): 228 to 473 s each on 16 vCPUs (AMD EPYC, Intel Xeon).", "r²SCAN response to a field in VASP, 4 runs (100 atoms): 593 to 1,290 s each on 16 vCPUs (AMD EPYC, Intel Xeon).", "r²SCAN+rVV10 force constants in VASP, 4 runs (100 atoms): 442 to 588 s each on 16 vCPUs (AMD EPYC, Intel Xeon).", "r²SCAN+rVV10 elastic constants in VASP, 6 runs (100 atoms): 570 to 870 s each on 16 vCPUs (AMD EPYC, Intel Xeon).", "HSE06 levels in VASP, 4 runs (100 atoms): 105 to 214 s each on 16 vCPUs (AMD EPYC, Intel Xeon).", "r²SCAN optical spectrum in VASP, 4 runs (100 atoms): 358 to 546 s each on 16 vCPUs (AMD EPYC, Intel Xeon)."]}